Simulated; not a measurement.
{"formula": "BaGa4Sn12", "space_group": "Im-3", "property": "Bader charges", "method": {"name": "r²SCAN, with Bader's analysis of the density", "program": "our DFT code", "known_error": "In our tests on over 100 crystals, our DFT code's and VASP's mean charges of an element differed by 0.01 e in the median, and by about 0.3 e at most, in perchlorates, where our DFT code's match a calculation with all the electrons."}, "notes": ["A Bader charge is not an oxidation state: in a salt it's usually smaller, and in an alloy it also counts how the atoms share the space.", "Our own script averages the atoms' charges, and gives any maximum of the density on a bond between two like atoms of a non-metal or metalloid to those atoms.", "Electrons between the atoms, as in an electride, count as an atom's unless the density has a maximum there.", "The values leave out spin–orbit coupling.", "The remaining notes are on the crystal's structure and ground state.", "r²SCAN puts grey tin, the reference for Sn, about 0.1 eV per atom too far below white tin, the metal (against the real difference in Mehl et al., arXiv:2010.07168). So a metal's formation energy can be about 0.1 eV too high for each Sn atom, as our fit to measured intermetallics also finds, with a wide scatter. That changes its energy above the hull only where elemental Sn is a competing phase."], "structure": {"cell": {"a": 9.8}, "sites": [["Ba", "2a", 0, 0, 0], ["Ga", "8c", 0.25, 0.25, 0.25], ["Sn", "24g", 0, 0.1532, 0.3525]], "relaxed_in": "r²SCAN", "starting_structure": "a calculated one from the Alexandria database"}, "values": {"mean_charges_e": {"Ba": 1.32, "Ga": -0.18, "Sn": -0.05}, "mean_basin_volumes_Å3": {"Ba": 29.3, "Ga": 20.9, "Sn": 29.8}}, "ground_state": {"method": "r²SCAN", "program": "our DFT code", "energy_above_hull_meV_per_atom": 120, "magnetic_order": "none"}, "run_times": {"this_property": ["Our DFT code, r²SCAN single point with Bader charges (17 atoms, 6×6×6 k-mesh): 56 s on 4 vCPUs (Intel Xeon)."]}}